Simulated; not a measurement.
{"formula": "Ba2MgAlSi2", "space_group": "Ibam", "property": "electric field gradients and quadrupole couplings", "method": {"name": "r²SCAN", "program": "dft", "known_error": "In our tests on 74 crystals, none a known magnet or with a U, 83 quadrupole couplings lay typically 10% from the measured ones, but small ones can be far off, and in four salts with nearly degenerate d orbitals Fe's Mössbauer splittings were mostly 1.6 to 3 times too large."}, "notes": ["The gradients are for atoms at rest. Vzz is the tensor's principal value of largest size. A coupling is the size of eQVzz/h, for the isotope's tabulated quadrupole moment Q (Stone, IAEA, INDC(NDS)-0833, 2021).", "The gradients are those of the magnetic state, whose order, uneven filling of the orbitals or slight distortion can give a site a gradient or an asymmetry that the structure's symmetry forbids. Where it makes a site's atoms differ, the largest is given. An NQR line leaves out the hyperfine field of that order, which would split it."], "caution": "Some of these results are doubtful; see the notes after them.", "values": {"sites": {"Ba": {"Vzz_1e21_V_per_m2": 4.59, "asymmetry": 0.19, "isotope": "137Ba", "quadrupole_coupling_size_MHz": 26.2, "highest_NQR_line_MHz": 13.2}, "Mg": {"Vzz_1e21_V_per_m2": -0.33, "asymmetry": 0.64, "isotope": "25Mg", "quadrupole_coupling_size_MHz": 1.61, "highest_NQR_line_MHz": 0.452}, "Al": {"Vzz_1e21_V_per_m2": 0.71, "asymmetry": 0.98, "isotope": "27Al", "quadrupole_coupling_size_MHz": 2.51, "highest_NQR_line_MHz": 0.666}, "Si": {"Vzz_1e21_V_per_m2": -1.22, "asymmetry": 1.0}}}, "structure": {"cell": {"a": 6.399, "b": 15.868, "c": 6.393}, "sites": [["Ba", "8j", 0.2501, 0.1694, 0], ["Mg", "4a", 0, 0, 0.25], ["Al", "4b", 0.5, 0, 0.25], ["Si", "8j", 0.2342, 0.4071, 0]], "relaxed_in": "r²SCAN", "starting_structure": "a calculated one from the Alexandria database"}, "ground_state": {"method": "r²SCAN", "program": "dft", "energy_above_hull_meV_per_atom": 63, "magnetic_order": "ferromagnetic", "kind_of_order_is_decided_in_this_method": false}, "notes_on_the_results": {"notes": ["By Löwdin's projections, Al's p orbital along the axis of Vzz holds 0.61 electrons, and the two across it 0.71 each on average. These counts move charge from anions to cations, so they compare only between sites with like neighbours, and to about 0.03 electron. In our tests an imbalance of under 0.2 electron followed the gradient poorly.", "At Ba, Mg and Si, a coarser mesh of k-points may change the gradient by up to a quarter, or by 0.04 × 10²¹ V/m² where it is small.", "Where the asymmetry is near 1, Vzz's sign and axis say little.", "The remaining notes are on the crystal's structure and ground state.", "The magnetic order is undecided, since the lowest states are too close to rank with confidence. DFT often gives a metal weak moments that the real one lacks, so this one's may not be real."]}, "run_times": {"this_property": ["r²SCAN single point with electric field gradients, 2 runs (12 atoms, spin-polarised): 23 s (256 k-points) and 71 s (576 k-points) on 16 vCPUs (AMD EPYC).", "r²SCAN single point (12 atoms, 256 k-points, spin-polarised): 31 s on 16 vCPUs (AMD EPYC).", "Together these used 33 vCPU-minutes."]}}